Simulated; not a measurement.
{"formula": "CuBSe2", "space_group": "C2/m", "property": "lattice thermal conductivity", "of": {"temperature_K": 600}, "method": {"name": "the phonons' Boltzmann equation with three-phonon, four-phonon and isotope scattering but none by electrons, and wave-like tunnelling between branches, on forces from r²SCAN", "program": "The DFT code, and phono3py 4.13, with our own scripts for the force constants, the four-phonon rates and the isotopes' scattering", "known_error": "In our test on six metals, against the lattice's part in published calculations that have the electrons' scattering, three came within 15% and three were about 2 to 4 times too high, and four carbides and nitrides that we checked for their high values were 4 to 9 times too high. Our first tests had four-phonon rates from the quartic constants alone. With this record's method, on r²SCAN's or r²SCAN+rVV10's forces from the DFT code, 68 crystals' conductivities near 300 K lay a median of 12% above their measured values, and missed them by a factor of 1.3 on average. Most of those have no molecular ion. With these four-phonon rates, θ-TaN's comes out at half its measured value."}, "notes": ["The crystal is taken as perfectly ordered, and any mixing of its elements on one kind of site, as in a solid solution, would usually lower the conductivity, and greatly if their masses differ widely.", "The conductivity is a mean over directions, for the perfect lattice as it is at 0 K, whether or not that survives to this temperature.", "The force constants were fitted to the forces in 178 randomly displaced supercells, without the long-range forces of Born charges, which need a gap.", "In r²SCAN the crystal has no gap, or one of under 0.1 eV. Heat that electrons carry, which is most of a good metal's, is left out, and so is their scattering of phonons. In our test, InAs, InSb and black phosphorus, whose calculated gaps are under 0.1 eV, came within 13% of their measured conductivities. Cu, TiC and θ-TaN came within 15% of the lattice's part in published calculations that have that scattering, but W was 4 times as high. Al was about 2 to 3.5 times as high as published even without it. TiN, HfN, TaC and NbC, which were checked for their high values, were 4 to 9 times as high as published lattice parts.", "The strongest bonds set the cubic forces' share, which says little of a loosely held atom.", "The carriers' medians are weighted by the heat that each mode carries, and that of the free path needn't be the product of the other two. These medians follow whichever modes still carry the heat, so more scattering can raise them.", "The carriers' speed along a direction is only its part that way, and the figures that name no direction are of the mean.", "Branches are counted from the lowest at each wavevector.", "The phonons' mesh has 1,350 wavevectors, and a listed mode's share of the heat is that of all its equivalent wavevectors together. The modes nearest Γ also stand for the longer waves that the mesh misses, so their shares, and those of the lowest frequencies, depend on the mesh. The four-phonon rates are sampled at random, so the lifetime and share of a mode that is scattered mostly that way can be far off.", "Tunnelling between branches is in the conductivity, and is left out of the shares of the heat and of the medians.", "The heat capacity and the diffusivity too are the vibrations' alone.", "The supercells' electrons are smeared by 0.2 eV, which weakens any anomaly that comes from the Fermi surface.", "Wavevectors q are in the reciprocal axes of the conventional cell.", "The remaining notes are on the crystal's structure and ground state.", "r²SCAN puts Cu's and Ag's filled d levels too high, so such a compound's gap is typically 0.6 to 1.1 eV too narrow, and can close."], "caution": "Some of these results are doubtful; see the notes after them.", "structure": {"cell": {"a": 10.091, "b": 7.264, "c": 4.068, "beta": 95.25}, "sites": [["Cu", "4e", 0.25, 0.25, 0], ["B", "4i", 0.0398, 0, 0.3288], ["Se", "4g", 0, 0.2218, 0], ["Se", "4i", 0.2452, 0, 0.3774]], "relaxed_in": "r²SCAN", "starting_structure": "a calculated one from the Alexandria database"}, "values": {"conductivity_W_per_m_K": 0.96, "conductivity_by_axis_W_per_m_K": {"a": 1.1, "b": 0.66, "c": 1.2}, "principal_conductivities_W_per_m_K": [0.66, 0.83, 1.4], "isotopically_pure_conductivity_W_per_m_K": 0.97, "conductivity_in_100_nm_grains_W_per_m_K": 0.88, "conductivity_by_axis_within_one_100_nm_grain_W_per_m_K": {"a": 0.95, "b": 0.61, "c": 1.1}, "frequency_below_which_heat_is_carried_in_100_nm_grains_cm-1": {"50%": 70, "90%": 216}, "percent_of_heat_by_the_lowest_three_branches_in_100_nm_grains": 44, "lattice_thermal_diffusivity_mm2_per_s": 0.45, "isochoric_heat_capacity_MJ_per_m3_K": 2.12, "heat_carriers": {"median_free_path_nm": 2.5, "median_speed_km_per_s": 1.9, "median_lifetime_ps": 1.4, "percent_of_heat_capacity_that_carries_half_the_heat": 3.4}, "heat_carriers_along_the_best_direction": {"median_speed_km_per_s": 1.5, "median_lifetime_ps": 1.2, "percent_of_heat_capacity_that_carries_half_the_heat": 3.4}, "heat_carriers_along_the_worst_direction": {"median_speed_km_per_s": 1.2, "median_lifetime_ps": 1.7, "percent_of_heat_capacity_that_carries_half_the_heat": 1.0}, "frequency_below_which_heat_is_carried_cm-1": {"50%": 62, "90%": 193}, "percent_of_heat_by_frequency_cm-1": {"0 to 100": 69, "100 to 200": 21, "200 to 300": 1, "300 to 400": 0, "400 to 500": 3, "500 to 600": 5, "over 600": 1}, "percent_of_heat_by_branch": {"1": 14, "2": 21, "3": 14, "4": 10, "5": 7, "6": 5, "7 to 24": 30}, "modes_that_carry_the_most_heat": [{"branch": 2, "at": "q = (0, 0, 1/15)", "equivalent_wavevectors": 2, "frequency_cm-1": 13, "speed_km_per_s": 2.3, "lifetime_ps": 50, "percent_of_heat": 2.5}, {"branch": 2, "at": "q = (1/5, 0, 0)", "equivalent_wavevectors": 2, "frequency_cm-1": 16, "speed_km_per_s": 2.3, "lifetime_ps": 38, "percent_of_heat": 2.5}, {"branch": 3, "at": "q = (0, 1/9, 0)", "equivalent_wavevectors": 2, "frequency_cm-1": 16, "speed_km_per_s": 3.1, "lifetime_ps": 21, "percent_of_heat": 1.8}, {"branch": 1, "at": "q = (0, 1/9, 1/15)", "equivalent_wavevectors": 4, "frequency_cm-1": 14, "speed_km_per_s": 1.9, "lifetime_ps": 28, "percent_of_heat": 1.6}, {"branch": 2, "at": "q = (0, 1/9, 1/15)", "equivalent_wavevectors": 4, "frequency_cm-1": 17, "speed_km_per_s": 2.2, "lifetime_ps": 19, "percent_of_heat": 1.5}, {"branch": 3, "at": "q = (0, 0, 1/15)", "equivalent_wavevectors": 2, "frequency_cm-1": 20, "speed_km_per_s": 3.7, "lifetime_ps": 11, "percent_of_heat": 1.4}, {"branch": 1, "at": "q = (1/5, 1/9, 0)", "equivalent_wavevectors": 4, "frequency_cm-1": 17, "speed_km_per_s": 2.0, "lifetime_ps": 18, "percent_of_heat": 1.4}, {"branch": 2, "at": "q = (1/5, 1/9, 0)", "equivalent_wavevectors": 4, "frequency_cm-1": 18, "speed_km_per_s": 2.2, "lifetime_ps": 11, "percent_of_heat": 1.0}], "heat_capacity_weighted_anharmonic_linewidth_percent_of_frequency": 7.2, "that_linewidth_without_four_phonon_scattering_percent": 3.3, "cubic_forces_at_classical_thermal_displacements_percent_of_harmonic": 27, "four_phonon_percent_of_heat_carrying_phonons_scattering": 39, "tunnelling_percent_of_conductivity": 21}, "ground_state": {"method": "r²SCAN", "program": "dft", "energy_above_hull_meV_per_atom": 99, "magnetic_order": "none"}, "notes_on_the_results": {"notes": ["The isotopes' scattering is by Tamura's formula, with each atom's density of modes from our own sum over 41,666 wavevectors, in place of phono3py's widths.", "The four-phonon rates are our own sum of the golden rule. Beside the quartic constants, their amplitude has the cubic ones in second order, which cancel much of the quartic term where stiff bonds swing. Here four-phonon scattering still gives much of the mean linewidth. Small errors in the fitted constants can spoil that cancellation, so the linewidth may be too high, and the conductivity too low.", "Resonances, which the three-phonon rates already count, are subtracted from the four-phonon ones, and a rate that then falls below zero is set to zero.", "The direction of the lowest principal value lies along b.", "The conductivity would be 68% higher without four-phonon scattering, and 1% lower in the relaxation-time approximation.", "Our own correction for the longest sound waves, which phono3py's mesh samples poorly, gives 7% of the conductivity.", "The grains' walls are taken to scatter every phonon. The conductivity in grains includes 0.20 W/(m K) of tunnelling, which was calculated again with the walls' scattering added to the modes' widths. The values by axis within one grain include tunnelling.", "Tunnelling isn't calculated again for the mean values without four-phonon scattering and with one isotope of each element, but is held at 0.20 W/(m K).", "By the fitted force constants, the lowest optical mode at Γ is 43 cm⁻¹, with 90% of its kinetic energy on Cu; and the lowest mode of the waves that double the cell, at the zone-boundary point q = (1, 0, 0), is 30 cm⁻¹, with 92% of its kinetic energy on Cu. Under 40 cm⁻¹ the fit can be off by tens of cm⁻¹, and can hide a weak instability. A mode can be low because its atoms are heavy, so these shares needn't show which atom is held most loosely.", "At 600 K its phonons are strongly damped. Heat then also shifts their frequencies, which is left out, and can change the value by a third or more.", "A separate calculation of its harmonic spectrum, by frozen waves, found no imaginary mode at its own wavevectors.", "The remaining notes are on the crystal's structure and ground state.", "Another structure of this formula, one from the Materials Project in space group I-42d, lies 57 meV per atom below the crystal."]}, "run_times": {"this_property": ["Drawing of randomly displaced supercells: 2 s on 4 vCPUs (AMD EPYC).", "r²SCAN single point, 182 runs: from 12 s (32 atoms, 24 k-points) to 56 s (40 atoms, 72 k-points) on 16 vCPUs (AMD EPYC), summing to 66 min.", "phono3py and our own script, phonon Boltzmann transport with three-phonon scattering and randomly sampled four-phonon processes, after a fit of force constants to given forces (8 atoms, 1,350 three-phonon q-points): 12 min on 16 vCPUs (AMD EPYC).", "Together these used 21 vCPU-hours."]}}